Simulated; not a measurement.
{"formula": "La4RuSb", "space_group": "P2_1/m", "property": "Mössbauer parameters", "of": {"nucleus": "121Sb"}, "method": {"name": "r²SCAN", "program": "dft", "known_error": "These runs use the DFT code's usual PAW data, as the ground state did."}, "notes": ["The parameters are for atoms at rest. Velocities are for the γ ray of 37.13 keV. The coupling is eQVzz, for the ground level's tabulated quadrupole moment Q of −543 mb (Stone, IAEA, INDC(NDS)-0833, 2021).", "The hyperfine field rests on the calculated magnetic order, leaves out its orbital and dipolar parts, and isn't given as a value. At Sb in Pd₂MnSb it was 15% too large (Phys. Rev. C 13, OSTI 7362589).", "Spin–orbit coupling is left out, which can move the gradients at and beside Sb. In our tests it moved some heavy elements' by next to nothing, and Bi's in Bi₂Se₃ by over half.", "The gradients are those of the magnetic state, whose order, uneven filling of the orbitals or slight distortion can give a site a gradient or an asymmetry that the structure's symmetry forbids."], "caution": "The crystal's structure or ground state is in some doubt; see the notes after the results.", "values": {"sites": {"Sb": {"isomer_shift_mm_per_s": 1.22, "quadrupole_coupling_mm_per_s": 2.18, "Vzz_1e21_V_per_m2": -4.97, "asymmetry": 0.29, "Vzz_axis": "along c", "contact_hyperfine_field_T": null}}}, "structure": {"cell": {"a": 6.474, "b": 6.997, "c": 8.53, "beta": 94.4}, "sites": [["La", "2e", 0.0786, 0.25, 0.0882], ["La", "2e", 0.8382, 0.25, 0.6043], ["La", "4f", 0.4081, 0.502, 0.7874], ["Ru", "2e", 0.683, 0.25, 0.915], ["Sb", "2e", 0.2967, 0.25, 0.4529]], "relaxed_in": "r²SCAN", "starting_structure": "a calculated one from the Alexandria database"}, "ground_state": {"method": "r²SCAN", "program": "dft", "energy_above_hull_meV_per_atom": 83, "magnetic_order": "ferromagnetic", "kind_of_order_is_decided_in_this_method": false}, "notes_on_the_results": {"notes": ["At Sb the calculation gives a contact hyperfine field of +2.6 T, counted as positive along the crystal's net spin moment.", "By Löwdin's projections in the DFT code, Sb's valence shell holds 1.54 s and 3.84 p electrons, of which the p orbital along the axis of Vzz holds 1.26 electrons, and the two across it 1.29 each on average. These counts move charge from anions to cations, so they compare only between sites with like neighbours, and to about 0.03 electron. In our tests an imbalance of under 0.2 electron followed the gradient poorly. In a few test crystals an s electron was worth about −19 mm/s of shift, and a p electron +1.", "The isomer shift is against InSb, from the density at the nucleus by a straight line that is fitted to the measured shifts of 16 sites. How well it ranks similar crystals hasn't been tested.", "The remaining notes are on the crystal's structure and ground state.", "The magnetic order is undecided, since a rougher run with opposed spins, which are slight within the atomic spheres, ended near or below parallel spins and wasn't followed up. DFT often gives a metal weak moments that the real one lacks, so this one's may not be real."]}, "run_times": {"this_property": ["r²SCAN single point with electric field gradients (12 atoms, 480 k-points, spin-polarised): 8.3 min on 16 vCPUs (Intel Xeon).", "r²SCAN single point with electric field gradients on a coarser k-mesh as a check (12 atoms, 240 k-points, spin-polarised): 4.8 min on 16 vCPUs (Intel Xeon).", "r²SCAN single point, 2 runs (12 atoms, 240 k-points, spin-polarised): 58 s to 1.7 min each on 16 vCPUs (AMD EPYC).", "Together these used 4.2 vCPU-hours."]}}